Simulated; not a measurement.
{"formula": "PdTe0.75Sb0.25", "space_group": "P6_3/mmc", "property": "random alloy", "of": {"alloy": "PdTe1-xSbx", "x": 0.25}, "method": {"name": "r²SCAN on a special quasirandom cell of 64 atoms, at 0 K and without the entropy of mixing", "program": "The DFT code, and icet 4.0 for the arrangement", "known_error": "We have no test on such alloys, and in our tests on eight alloys of two metals, the mixing energy missed the measured or fitted one by 17 meV per atom on average, and by 48 in Cu–Au."}, "notes": ["Neither end member was found to have moments, and the cell was calculated without spin.", "The distances are means over each shared site's 6 nearest atoms.", "The formation energy is relative to fcc Pd (ferromagnetic in r²SCAN, unlike the real metal; the moments lower that metal by about 10 meV per Pd atom), rhombohedral Sb and trigonal Te."], "structure": {"cell": {"a": 4.171, "c": 5.709}, "sites": [["Pd", "2a", 0, 0, 0], [{"Te": 0.75, "Sb": 0.25}, "2c", "1/3", "2/3", 0.25]], "relaxed_in": "r²SCAN", "starting_structure": "one between the relaxed PdTe and PdSb, both begun in the structure of PdTe, which is a measured one from the Crystallography Open Database"}, "values": {"mixing_energy_meV_per_atom": -1.6, "interaction_parameter_eV_per_shared_site": -0.017, "formation_energy_eV_per_atom": -0.372, "density_g_per_cm3": 8.98, "volume_Å3_per_atom": 21.5, "volume_above_vegards_law_percent": 0.2, "mean_nearest_neighbour_distances_Å": {"Pd–Te": 2.81, "Pd–Sb": 2.77}}, "ground_state": {"method": "r²SCAN", "program": "dft", "energy_above_hull_meV_per_atom": 20}, "notes_on_the_results": {"notes": ["Among measured and predicted phases the hull is of Pd2SbTe2 (P6_3/mmc), Pd3Te2 (R32) and Pd2Sb (Cmc2_1), and lies 22 meV per atom below the end members in this structure, from which the mixing energy is taken.", "The mixing energy takes the end members on the cell's own k-points, and would be −1.6 meV per atom with them on their usual meshes. In our tests on small cells of metals, the k-points left errors of up to 4 meV per atom in the mixing energy.", "The structure is the supercell's average, in PdTe's symmetry, and the atoms lie up to 0.09 Å from its sites. A learned potential took the relaxation's first steps, and DFT finished it."]}, "run_times": {"this_property": ["r²SCAN single point, 4 runs (4 atoms): from 3 s (486 k-points, light settings) to 6 s (486 k-points, spin-polarised, light settings) on 4 vCPUs, summing to 18 s.", "r²SCAN relaxation, 2 runs (4 atoms, 4 steps): 4 s (567 k-points) and 21 s (3,072 k-points) on 4 vCPUs.", "r²SCAN single point with band energies (4 atoms, 700 k-points, bands at 218 k-points): 25 s on 4 vCPUs (Intel Xeon Platinum 8259CL).", "r²SCAN single point with density of states (4 atoms, 1,960 k-points): 7 s on 4 vCPUs (AMD EPYC 9R45).", "r²SCAN+SOC single point with density of states (4 atoms, 1,960 k-points): 9 s on 16 vCPUs (AMD EPYC).", "The learned potential PET-MAD, first guess at the structure, which DFT may not use (4 atoms): 11 s on 4 vCPUs (Intel Xeon).", "r²SCAN single point, 4 runs (4 atoms): from 8 s (144 k-points, spin-polarised) to 12 s (567 k-points, spin-polarised, light settings) on 4 vCPUs (Intel Xeon), summing to 38 s.", "r²SCAN single point, 3 runs: from 10 s (4 atoms, 1,280 k-points) to 12 min (64 atoms, 80 k-points) on 16 vCPUs, summing to 13 min.", "r²SCAN relaxation (4 atoms, 567 k-points, 5 steps): 12 s on 4 vCPUs (Intel Xeon).", "r²SCAN relaxation, 2 runs (4 steps): 12 s (4 atoms, 3,072 k-points) and 7.2 min (64 atoms, 36 k-points) on 16 vCPUs (Intel Xeon).", "r²SCAN single point with band energies (4 atoms, 700 k-points, bands at 218 k-points): 11 s on 4 vCPUs (Intel Xeon).", "The learned potential PET-MAD, relaxations of the shaken end members, with the choice of their supercell (64 atoms): 37 s on 4 vCPUs (Intel Xeon).", "icet and the learned potential PET-MAD, search for a special quasirandom structure, and its relaxation to start DFT from (64 atoms): 33 s on 4 vCPUs (Intel Xeon).", "Together these used 5.7 vCPU-hours.", "Of these, the runs added for a random alloy's supercell (methods run: r²SCAN, a learned potential) used 5.6 vCPU-hours.", "A calculation may also rest on runs that weren't added for it.", "Its runs, timed or not, include those on its pure end members."]}}